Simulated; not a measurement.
{"property": "adsorption energy", "adsorbate": "F", "adsorbate_name": "fluorine atom", "adsorbate_formula": "F", "surface": "bare hexagonal La₂O₃(0001)", "series": ["Adsorption of single atoms on bare hexagonal La₂O₃(0001), changing the element", "Adsorption of the radicals CH3, NH2, OH and F on bare hexagonal La₂O₃(0001), changing the element", "Adsorption of F on bare oxides, changing the oxide", "Adsorption of F on hexagonal La₂O₃(0001), changing how the surface is ended"], "definition": "The energy of the slab with one adsorbate, less those of the relaxed clean slab and the free adsorbate, so that a negative one means binding. It has no zero-point, thermal or spin–orbit term.", "method": "Plane-wave PAW DFT, with a dipole correction and Gaussian smearing of 0.01 eV, extrapolated to none. r²SCAN+rVV10 relaxed the slabs at a cutoff of 570 eV with the Γ point. rev-vdW-DF2, RPBE-D3, HSE06-D3 and ωB97M-V are self-consistent single points on those structures, at 510 eV (570 for ωB97M-V). D3 is the dftd3 library's, with zero damping for RPBE and Becke–Johnson damping for HSE06. The free adsorbate is in a box, at Γ. The DFT code's cutoffs are the middle of a smooth edge, and its single points have its search for lower electronic states. Its runs with the adsorbate are spin-polarised, with the total moment held.", "slab": "The slab was cut from the bulk crystal, with 2 layers of five planes, of which the lowest is held. Its back is bare and relaxed. Its cell has 54 O and 36 La, and one adsorbate on one side, which is 0.83 per nm².", "search": "The learned potential PET-MAD with D3 proposed poses from 64 starts and 8 further moves. DFT took a few steps in 6 trials, and went on to relax 2. The search didn't look for reactions with the surface or for sites beneath it, which may lie lower. Starts were put in contact, so a barrier may lie between the gas and a structure here.", "known_errors": "Against 25 measured energies of small molecules on bare MgO, TiO₂ and ZnO, r²SCAN+rVV10 passed our check. It missed them by 0.12 eV on average (20% of their mean), always binding too strongly, and changes between like cases by 0.08 eV (23%). The other methods' errors in the energies were 9% in rev-vdW-DF2, 17% in RPBE-D3, 24% in HSE06-D3 and 19% in ωB97M-V. None of those adsorbates had F, so this case counts as unchecked. In 76 adsorptions of molecules on silicon and, less often, its oxide and nitride, mostly weak ones, the mean differences from our values corrected to CCSD(T) were 8% (0.05 eV) for r²SCAN+rVV10, 10% for rev-vdW-DF2, 12% for ωB97M-V, 15% for RPBE-D3 and 17% for HSE06-D3. In 70 random cases, two searches that were at least as thorough as this one differed by over 0.05 eV in five (by up to 1.2 eV, or about 50%), and in a sixth only one of them found a minimum with the molecule whole. So a lower structure is missed in a few per cent or more. In 25 cases, 1.3 to 2 times the area moved the energy by 0.02 eV on average (1%), and 0.19 at most. In 27 cases on nine crystalline faces, a slab half as thick again moved it by 0.01 eV on average (1%) and 0.08 at most, but on rutile TiO₂(110) the thickness moved it by up to 0.3 eV (12%).", "adsorption_energy_eV": {"r²SCAN+rVV10": -2.99, "rev-vdW-DF2": -3.12, "RPBE-D3": -2.78, "HSE06-D3": -2.68, "ωB97M-V": -2.56}, "agreement": "The 5 functionals agree on the sign. They span 0.56 eV, or 19% of r²SCAN+rVV10's value.", "the_same_from_half_of_F2_eV": {"r²SCAN+rVV10": -2.13, "rev-vdW-DF2": -1.95, "RPBE-D3": -1.8, "HSE06-D3": -1.91, "ωB97M-V": -1.74}, "in_r²SCAN+rVV10": {"geometry": {"about": "A bond here is a distance within 0.4 Å of the sum of two covalent radii, or 0.3 Å with H.", "binding": "It is bonded to 2 La of the surface. Within the slab 1 La–O bond formed.", "bonds_to_the_surface": {"adsorbate F to surface La (which had bonds to 6 O)": {"ang": [2.39, 2.45], "bond_index_ICOBI": [0.42, 0.35]}}, "height_of_its_lowest_F_over_the_outermost_O_ang": 0.95, "largest_move_in_the_slab_but_for_H_ang": {"O": 1.16}, "shortest_distance_to_its_periodic_images_ang": 11.79}, "parts_of_the_energy_eV": {"straining_the_slab": 2.16, "joining_the_two_in_those_shapes": -5.15}, "rVV10's_term_within_the_whole_eV": -0.06, "bader_charges_e": {"net_on_the_adsorbate's_atoms": -0.81, "at_its_closest_bonds_before_and_after": {"surface La (which had bonds to 6 O)": [2.09, 2.13]}}, "shift_of_the_vacuum_level_on_adsorption_eV": 0.15, "moments_muB": {"free_adsorbate": 1.0, "clean_slab": 0.0, "slab_with_the_adsorbate": 1.0, "of_which_on_the_adsorbate_by_hirshfeld": 0.01, "largest_on_an_atom_of_the_slab": {"O": 0.51}}, "vibrations": {"about": "Harmonic and unscaled. The slab is fixed. Modes against the surface are rough, and those under 100 cm⁻¹ aren't listed.", "adsorbed_per_cm": [286, 256, 135], "change_of_zero_point_energy_on_adsorption_eV": 0.04}, "structure": {"about": "In Å, from the slab's nearest atom, with z along the outward normal.", "cell_ang": [[11.786, 0.0, 0.0], [-5.893, 10.207, 0.0], [0.0, 0.0, 27.0]], "adsorbate": ["F -0.69 1.79 1.43"], "nearest_atoms_of_the_slab": ["La 0.00 0.00 0.00", "La -1.93 3.43 0.10", "O -2.37 1.18 -0.52", "O 1.98 1.00 0.58", "O 0.02 4.56 0.63", "O 0.20 2.28 -1.53", "La 1.88 3.29 0.08", "O -0.04 -2.26 0.64", "La -4.18 -0.22 -0.08", "O -3.98 4.46 0.64"]}}, "orbital_levels_from_the_vacuum_eV": {"about": "A thin slab's edges differ from a thick crystal's, and may be those of either face. An empty level within 1.2 eV of the vacuum is left out.", "r²SCAN+rVV10": {"clean_slab_over_the_whole_zone": {"highest_filled": -5.74, "lowest_empty": -1.34}, "free_adsorbate": {"highest_filled": -10.74, "lowest_empty": -8.07}, "clean_slab_on_the_mesh": {"highest_filled": -5.81, "lowest_empty": -1.34}, "with_the_adsorbate_on_the_mesh": {"highest_filled": -5.91, "lowest_empty": -4.71, "shares_of_those_on_the_adsorbate": [0.0, 0.01]}}, "HSE06": {"clean_slab_over_the_whole_zone": {"highest_filled": -6.36}, "free_adsorbate": {"highest_filled": -12.13, "lowest_empty": -7.11}, "clean_slab_on_the_mesh": {"highest_filled": -6.44}, "with_the_adsorbate_on_the_mesh": {"highest_filled": -6.55, "lowest_empty": -4.19, "shares_of_those_on_the_adsorbate": [0.0, 0.01]}}}, "runs_below": "They are those on the slab with its adsorbate, and any that ran out of memory. The references' had like inputs, and are left out with their warnings. The first steps were stopped after six on purpose, which the DFT code can call a failure.", "run_times": ["search for poses with the learned potential PET-MAD-S 1.6.0 and D3 (91 atoms): 447 s on 16 vCPUs (AMD EPYC).", "r²SCAN+rVV10 first steps from several poses in the DFT code, 2 runs (91 atoms): 347 to 831 s each on 8 vCPUs (AMD EPYC).", "r²SCAN+rVV10 relaxation, 2 runs (91 atoms): 285 to 298 s each on 8 vCPUs (AMD EPYC, Intel Xeon).", "r²SCAN+rVV10 forces at displaced structures, for vibrations, in the DFT code (91 atoms): 479 s on 8 vCPUs (AMD EPYC).", "r²SCAN+rVV10 single point (91 atoms): 593 s on 8 vCPUs (AMD EPYC).", "rev-vdW-DF2 and RPBE single points (91 atoms): 230 s on 8 vCPUs (AMD EPYC).", "HSE06 single point (91 atoms): 27 s on one H200.", "ωB97M-V single point (91 atoms): 59 s on one H200."]}